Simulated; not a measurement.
{"formula": "Sb2Se3", "space_group": "Pnma", "property": "effective masses", "method": {"name": "r²SCAN+rVV10 without spin–orbit coupling or phonons, as the bare bands' conductivity masses, averaged over each edge's carriers at 300 K", "program": "The DFT code and BoltzTraP2 26.3.1", "known_error": "In our tests against HSE06 with spin–orbit coupling, r²SCAN's mean masses were 8% off for the electrons of 12 semiconductors and 13% off for the holes of nine, which were mostly too light."}, "notes": ["A carrier's mass is the harmonic mean over directions.", "The distance to the next band is the least at one k-point, among the states within 0.1 eV of the edge.", "Spin–orbit coupling on its heavy atoms can change the masses markedly.", "Coordinates of k are in the reciprocal axes of the conventional cell.", "The remaining notes are on the crystal's structure and ground state.", "Without spin–orbit coupling, a narrow gap in r²SCAN+rVV10 of a compound of Sb, Te, Hg or Tl can be too wide as well as too narrow."], "structure": {"cell": {"a": 12.011, "b": 3.989, "c": 11.603}, "sites": [["Sb", "4c", 0.0302, 0.25, 0.1709], ["Sb", "4c", 0.3552, 0.25, 0.9615], ["Se", "4c", 0.0531, 0.25, 0.6287], ["Se", "4c", 0.2104, 0.25, 0.306], ["Se", "4c", 0.3721, 0.25, 0.5542]], "relaxed_in": "r²SCAN+rVV10", "starting_structure": "a measured one from the Crystallography Open Database"}, "values": {"electron_mass_mₑ": 0.4, "electron_masses_by_direction_mₑ": {"along b": 0.16, "along c": 0.91, "along a": 6.4}, "electron_density_of_states_mass_mₑ": 1.5, "effective_density_of_conduction_states_at_300_K_per_cm3": 4.4e+19, "conduction_bottom_at": "near k = (0, 0, 0.33)", "distance_to_the_next_conduction_band_eV": 0.0, "hole_mass_mₑ": 0.91, "hole_masses_by_direction_mₑ": {"along c": 0.54, "along b": 0.92, "along a": 2.9}, "hole_density_of_states_mass_mₑ": 2.8, "effective_density_of_valence_states_at_300_K_per_cm3": 1.2e+20, "valence_top_at": "near k = (0, 0, 0.18)", "distance_to_the_next_valence_band_eV": 0.0}, "measured": ["Measured: electron mass 2.2 m_e."], "ground_state": {"method": "r²SCAN+rVV10", "program": "dft", "energy_above_hull_meV_per_atom": 0, "magnetic_order": "none"}, "run_times": {"this_property": ["r²SCAN+rVV10 single point with band energies, 6 runs (20 atoms, 20 k-points): from 11 s (bands at 28 k-points) to 52 s (bands at 320 k-points) on 16 vCPUs (AMD EPYC), summing to 3.5 min.", "BoltzTraP2, band interpolation and Boltzmann transport (20 atoms, 9 bands, 653 irreducible k-points): 13 s on 4 vCPUs (AMD EPYC).", "Together these used 56 vCPU-minutes."]}}